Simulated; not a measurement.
{"formula": "La14Co3Au6", "space_group": "P3m1", "property": "a calculation that gave no result", "of": {"calculation": "a calculation of field gradients", "settings": {"element": "Au", "spin_orbit": false}}, "method": {"name": "a calculation of field gradients, for the crystal as relaxed in r²SCAN", "program": "dft"}, "notes": ["The remaining notes are on the crystal's structure and ground state.", "r²SCAN puts the magnetic metals Cr, Fe and Co too low in energy beside many of their compounds, so one that has been made can seem unstable, most of all where that element is among its competing phases."], "caution": "The crystal's structure or ground state is in some doubt; see the notes after the results.", "structure": {"cell": {"a": 10.403, "c": 7.241}, "sites": [["La", "1a", 0, 0, 0], ["La", "1b", "1/3", "2/3", 0.4908], ["La", "3d", 0.1236, 0.8764, 0.4655], ["La", "3d", 0.2096, 0.7904, 0.9565], ["La", "3d", 0.5362, 0.4638, 0.2585], ["La", "3d", 0.7955, 0.2045, 0.7852], ["Co", "1a", 0, 0, 0.68], ["Co", "1b", "1/3", "2/3", 0.1704], ["Co", "1c", "2/3", "1/3", 0.0301], ["Au", "3d", 0.4793, 0.5207, 0.6864], ["Au", "3d", 0.8544, 0.1456, 0.1954]], "relaxed_in": "r²SCAN", "starting_structure": "a calculated one from the Alexandria database"}, "ground_state": {"method": "r²SCAN", "program": "dft", "energy_above_hull_meV_per_atom": 53, "magnetic_order": "ferromagnetic", "kind_of_order_is_decided_in_this_method": false}, "notes_on_the_results": {"notes": ["The electrons settled in another state when they were calculated again.", "The remaining notes are on the crystal's structure and ground state.", "The magnetic order is undecided, since the lowest states are too close to rank with confidence. DFT often gives a metal weak moments that the real one lacks, so this one's may not be real."]}, "run_times": {"this_calculation": ["r²SCAN single point with electric field gradients, 5 runs (23 atoms, spin-polarised, 800 eV cutoff): from 16 min (175 k-points) to 33 min (252 k-points) on 16 vCPUs (Intel Xeon), summing to 1.9 h."]}}